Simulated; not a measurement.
{"formula": "SrMg2In3", "space_group": "P6_3/mmc", "property": "Bader charges", "method": {"name": "r²SCAN, with Bader's analysis of the density", "program": "our DFT code", "known_error": "In our tests on over 100 crystals, our DFT code's and VASP's mean charges of an element differed by 0.01 e in the median, and by about 0.3 e at most, in perchlorates, where our DFT code's match a calculation with all the electrons."}, "notes": ["Sites are numbered by element in the order of the structure's list, and are given only where an element's atoms differ by 0.05 e or more.", "A Bader charge is not an oxidation state: in a salt it's usually smaller, and in an alloy it also counts how the atoms share the space.", "Our own script averages the atoms' charges, and gives any maximum of the density on a bond between two like atoms of a non-metal or metalloid to those atoms.", "Electrons between the atoms, as in an electride, count as an atom's unless the density has a maximum there."], "caution": "The crystal's structure or ground state is in some doubt; see the notes after the results.", "structure": {"cell": {"a": 5.152, "c": 13.984}, "sites": [["Sr", "2b", 0, 0, 0.25], ["Mg", "4f", "1/3", "2/3", 0.0861], ["In", "2a", 0, 0, 0], ["In", "4f", "1/3", "2/3", 0.6359]], "relaxed_in": "r²SCAN", "starting_structure": "a calculated one from the Alexandria database"}, "values": {"mean_charges_e": {"Sr": 1.28, "Mg": 1.28, "In": -1.28}, "charges_of_unlike_sites_e": {"In1": -0.82, "In2": -1.51}, "mean_basin_volumes_Å3": {"Sr": 20.7, "Mg": 10.9, "In": 39.4}}, "ground_state": {"method": "r²SCAN", "program": "our DFT code", "energy_above_hull_meV_per_atom": 108, "magnetic_order": "none"}, "notes_on_the_results": {"notes": ["The remaining notes are on the crystal's structure and ground state.", "Started from a learned potential's guess instead, DFT relaxes the crystal into another form, with space group P6_3/mmc and 27.32 Å³ per atom, which is 3 meV per atom lower."]}, "run_times": {"this_property": ["Our DFT code, r²SCAN single point with Bader charges (12 atoms, 400 k-points): 34 s on 4 vCPUs (Intel Xeon)."]}}